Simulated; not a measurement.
{"series": "Guests making the same hops into vacancies of amorphous Ta₄₀W₃₅Si₂₅, in which only the guest changes", "guest": "Zn", "host": "amorphous Ta₄₀W₃₅Si₂₅", "what": "One Zn atom on a site of Ta or W, hopping into a vacancy of that site's element beside it. A real glass needn't diffuse by vacancies, which can close up, above all when it's warm.", "method": "Plane-wave PAW DFT in our DFT code, in neutral cells at the host's own lattice, with a Gaussian smearing of 0.1 eV and no vibrational terms. r²SCAN relaxed the atoms to about 0.025 eV/Å, and ran climbing-image elastic bands to 0.06, at the one k-point (¼, ¼, ¼) and without the program's default test that a top has only one unstable direction. Its energies are single points with a search for lower electronic states, on a shifted 2×2×2 mesh, with a smooth cutoff centred on 510 eV, and are extrapolated to no smearing. PBEsol and RPBE have the same structures, scaled to the host's volume in that functional, with no relaxation or search of their own, so a very low barrier can come out negative. They start from r²SCAN's state, or for a foreign guest from V to Ni afresh, with a moment on it.", "search": "The learned potential PET-MAD-S 1.6 tried 24 random vacancies, each with up to three of its nearest like atoms. 22 stayed open at both ends of a hop with a barrier, and each took its easiest such hop. r²SCAN ran 12 of them for the host's own atom, and these are among those that it confirmed. So they aren't a fair sample of all its sites, and probably favour that atom over a guest. A guest starts from that atom's band. The potential also relaxed three bowed paths for it, and r²SCAN ran the lowest that went another way, if that was about as low. Other neighbours' hops, and the vacancy's way back round the guest, weren't tried.", "definitions": "The substitution energy is that of exchanging a host atom for the guest, with both elements as reservoirs. It and the binding count from any lower state to which the host relaxed once its atom was put back (host_settled_by_eV). A vacancy's formation energy is against its own element too. The binding is positive where the guest makes the vacancy cheaper to form. The barrier is the path's top over its start. The activation over the host's own atom is the guest's barrier, less that atom's on the same hop and less the binding. An element's reference is its crystal, relaxed in each functional: hexagonal close-packed Zn; body-centred cubic Ta; body-centred cubic W. A rate is (kT/h) exp(−barrier/kT), with that prefactor assumed, for a guest that is already at the start. It ignores the hop back, and so is no rate of diffusion. Neighbours lie within 0.45 Å of the sum of the two covalent radii. Charges and volumes are Bader's, and are null where the program warned of unstable basins at or beside the guest, and for Be, whose charges proved erratic. Moments are Hirshfeld's, and in a host that is otherwise no magnet a small one on the cell alone may be an artefact. atoms_near lists those within 3.6 Å of the guest, by their x, y and z from it in Å. band is at the one k-point, and gives each image's distance of the guest from its start in Å, and its energy in eV. Of the other bands, an unfinished one was usually stopped as too high, so its top is no saddle, and one to no well ends under 0.05 eV below its top. band's_warnings are the program's own codes. estimated_change_at_a_relaxed_volume_eV comes from the pressures and the bulk modulus, and isn't included in any value.", "lab_check": "This sort of host hasn't been checked. In metallic glasses, changes between guests in the main method's mean activation over the host's own atom missed those in measured activation energies of diffusion by 105% of their size.", "known_errors": "Sites differ, and one guest's barriers in one host scatter by a median 60% of their mean. A missed path leaves a barrier too high. Twice as many bowed paths from another seed moved 48 barriers by a mean of 0.000 eV (0.0% of their mean size). Going from the one k-point to the mesh moved 1309 barriers of voids and vacancies by a mean of 0.05 eV (5% of their mean size), and a 3×3×3 mesh then moved 16 voids' barriers by a mean of 0.02 eV (1% of their mean size). VASP's r²SCAN, on the same structures, differed from 23 barriers by a mean of 0.005 eV (0.5% of their mean size). The test of a top's order left 13 voids' barriers unchanged, 12 of them in metallic glasses. Three more, in trial cells of nitrides, gave no comparison, as the repeat found a lower start. No larger cell was tried.", "the_host": {"cells": "3 periodic cells with no surface, chosen from four or five for a low energy and no strong Bragg peak, though so small a cell can be partly ordered or demixed. Learned potentials quenched them from the melt (NEP89, under 1 GPa, at about 4 and 60 K/ps). The learned PET-MAD-S 1.6 annealed each briefly and kept whichever of 570 or more local disturbances, swaps of unlike atoms among them, lowered it, and r²SCAN relaxed it to about zero stress. Such a glass can still settle further, and a deposited film can be more porous, less pure or crystalline.", "atoms_in_a_cell": {"Si": 25, "Ta": 40, "W": 35}, "in_r²SCAN_without_spin": {"density_g_cm3": 14.7, "one_cell's_rough_bulk_modulus_GPa": 240, "states_at_the_Fermi_level_per_eV_and_atom": 0.52, "mean_Bader_charges_e": {"Si": -0.92, "Ta": 0.78, "W": -0.23}}}, "over_the_hops": {"on_Ta_sites": {"substitution_energy_eV": {"count": 2, "mean": {"r²SCAN": 1.1, "PBEsol": 1.03, "RPBE": 1.03}, "r²SCAN's_range": [0.71, 1.49], "r²SCAN's_standard_error": 0.39, "methods'_agreement_beyond_0.05_eV": {"on_each_member's_sign": {"agree": 2, "disagree": 0}, "on_each_pair's_order": {"agree": 1, "disagree": 0}}}, "binding_to_the_vacancy_eV": {"count": 1, "mean": {"r²SCAN": 0.14, "PBEsol": 0.13, "RPBE": 0.17}, "methods'_agreement_beyond_0.05_eV": {"on_each_member's_sign": {"agree": 1, "disagree": 0}}}, "barrier_eV": {"count": 1, "mean": {"r²SCAN": 0.12, "PBEsol": 0.11, "RPBE": 0.08}, "methods'_agreement_beyond_0.05_eV": {"on_each_member's_sign": {"agree": 1, "disagree": 0}}}, "activation_over_the_host's_own_atom_eV": {"count": 1, "mean": {"r²SCAN": -0.49, "PBEsol": -0.43, "RPBE": -0.51}, "methods'_agreement_beyond_0.05_eV": {"on_each_member's_sign": {"agree": 1, "disagree": 0}}}}, "on_W_sites": {"substitution_energy_eV": {"count": 2, "mean": {"r²SCAN": 0.28, "PBEsol": 0.3, "RPBE": 0.35}, "r²SCAN's_range": [0.09, 0.46], "r²SCAN's_standard_error": 0.18, "methods'_agreement_beyond_0.05_eV": {"on_each_member's_sign": {"agree": 2, "disagree": 0}, "on_each_pair's_order": {"agree": 1, "disagree": 0}}}, "binding_to_the_vacancy_eV": {"count": 1, "mean": {"r²SCAN": 0.17, "PBEsol": 0.22, "RPBE": 0.13}, "methods'_agreement_beyond_0.05_eV": {"on_each_member's_sign": {"agree": 1, "disagree": 0}}}, "barrier_eV": {"count": 1, "mean": {"PBEsol": 1.93, "RPBE": 1.67}, "methods'_agreement_beyond_0.05_eV": {"on_each_member's_sign": {"agree": 1, "disagree": 0}}}, "activation_over_the_host's_own_atom_eV": {"count": 1, "mean": {"PBEsol": -1.02}, "methods'_agreement_beyond_0.05_eV": {"on_each_member's_sign": {"agree": 1, "disagree": 0}}}}}, "hops": [{"hop": 1, "cell": 1, "between_sites_of": "Ta", "barrier_eV": {"r²SCAN": 0.12, "PBEsol": 0.11, "RPBE": 0.08}, "end_over_start_eV": {"r²SCAN": -0.23, "PBEsol": -0.25, "RPBE": -0.27}, "substitution_energy_eV": {"r²SCAN": 0.71, "PBEsol": 0.68, "RPBE": 0.71}, "binding_to_the_vacancy_eV": {"r²SCAN": 0.14, "PBEsol": 0.13, "RPBE": 0.17}, "activation_over_the_host's_own_atom_eV": {"r²SCAN": -0.49, "PBEsol": -0.43, "RPBE": -0.51}, "barrier_of_the_host's_own_atom_eV": {"r²SCAN": 0.47, "PBEsol": 0.41, "RPBE": 0.42}, "vacancy's_formation_energy_with_no_guest_eV": {"r²SCAN": 3.08, "PBEsol": 3.1, "RPBE": 2.87}, "log10_of_the_hop's_rate_per_s": {"100 °C": {"r²SCAN": 11.3, "PBEsol": 11.4, "RPBE": 11.8, "spread": 0.5}, "400 °C": {"r²SCAN": 12.3, "PBEsol": 12.3, "RPBE": 12.5, "spread": 0.2}}, "in_r²SCAN": {"with_no_vacancy": {"distance_from_the_site_Å": 0.4, "neighbours": {"Si": {"count": 2, "shortest_Å": 2.45, "mean_Å": 2.5}, "Ta": {"count": 5, "shortest_Å": 2.72, "mean_Å": 2.92}, "W": {"count": 3, "shortest_Å": 2.77, "mean_Å": 2.81}}, "charge_e": -0.13, "volume_Å³": 13.5, "moment_μB": 0.0}, "at_the_start": {"neighbours": {"Si": {"count": 3, "shortest_Å": 2.58, "mean_Å": 2.61}, "Ta": {"count": 4, "shortest_Å": 2.85, "mean_Å": 3.02}, "W": {"count": 3, "shortest_Å": 2.73, "mean_Å": 2.84}}, "charge_e": 0.04, "volume_Å³": 14.5, "moment_μB": 0.0, "atoms_near": "Si 2.56 0.27 -0.18; Si -1.70 0.86 1.75; Si -1.18 0.64 -2.29; W 1.17 1.45 -1.99; W -2.72 0.04 -0.46; Ta 1.68 -2.26 0.40; Ta -1.76 -2.04 0.96; W 1.68 2.48 0.43; Ta -1.10 2.79 -0.45; Si 0.32 -1.65 2.65; Ta 2.31 0.14 2.38; Si -0.32 -3.39 -0.85"}, "at_the_top": {"neighbours": {"Si": {"count": 2, "shortest_Å": 2.52, "mean_Å": 2.61}, "Ta": {"count": 2, "shortest_Å": 2.73, "mean_Å": 2.75}, "W": {"count": 2, "shortest_Å": 2.72, "mean_Å": 2.73}}, "charge_e": 0.09, "volume_Å³": 15.0, "moment_μB": 0.0, "atoms_near": "Si -1.19 1.44 -1.69; Si 2.53 0.83 0.52; W -2.64 0.64 0.19; W 1.22 2.06 -1.31; Ta 1.79 -1.72 1.15; Ta -1.70 -1.47 1.62; Si -0.22 -2.82 -0.15; Si -1.56 1.43 2.36; Si 0.38 -1.01 3.30; Ta -1.02 3.44 0.21"}, "moving_most_across_the_top": "the guest", "at_the_end": {"neighbours": {"Si": {"count": 2, "shortest_Å": 2.61, "mean_Å": 2.62}, "Ta": {"count": 4, "shortest_Å": 2.98, "mean_Å": 3.14}, "W": {"count": 4, "shortest_Å": 2.83, "mean_Å": 2.91}}, "charge_e": 0.1, "volume_Å³": 14.9, "moment_μB": 0.0}, "jump_Å": 2.3, "neighbours_left_behind": 7, "other_atoms_that_moved_over_1_Å": [], "band": [[0.0, 0.0], [0.5, 0.07], [0.9, 0.11], [1.1, 0.11], [1.6, 0.02], [2.0, -0.11], [2.3, -0.18]], "moved_with_spin": false, "rise_in_the_cell's_pressure_from_start_to_top_GPa": 0.06, "estimated_change_at_a_relaxed_volume_eV": {"barrier": 0.0}}}, {"hop": 2, "cell": 1, "between_sites_of": "W", "no_barrier": "From both sites the guest relaxed to within 1 Å of one place, so it makes no hop between them.", "no_binding": "The guest's places with and without the vacancy are 2.3 Å apart, so the difference between two sites would count as binding.", "doubts": ["At the start, the guest lies over 1 Å from its place in the hop of the host's own atom."], "substitution_energy_eV": {"r²SCAN": 0.46, "PBEsol": 0.44, "RPBE": 0.5}, "barrier_of_the_host's_own_atom_eV": {"r²SCAN": 0.33, "PBEsol": 0.24, "RPBE": 0.26}, "vacancy's_formation_energy_with_no_guest_eV": {"r²SCAN": 2.27, "PBEsol": 2.39, "RPBE": 2.11}, "in_r²SCAN": {"with_no_vacancy": {"distance_from_the_site_Å": 0.1, "neighbours": {"Si": {"count": 3, "shortest_Å": 2.3, "mean_Å": 2.54}, "Ta": {"count": 4, "shortest_Å": 2.61, "mean_Å": 2.81}, "W": {"count": 3, "shortest_Å": 2.77, "mean_Å": 2.95}}, "charge_e": -0.17, "volume_Å³": 13.2, "moment_μB": 0.0}, "at_the_start": {"neighbours": {"Ta": {"count": 6, "shortest_Å": 2.78, "mean_Å": 3.0}, "W": {"count": 3, "shortest_Å": 2.76, "mean_Å": 2.79}}, "charge_e": -0.18, "volume_Å³": 15.2, "moment_μB": 0.0}}}, {"hop": 3, "cell": 2, "between_sites_of": "W", "end_over_start_eV": {"r²SCAN": 0.58, "PBEsol": 0.66, "RPBE": 0.56}, "substitution_energy_eV": {"r²SCAN": 0.09, "PBEsol": 0.17, "RPBE": 0.2}, "binding_to_the_vacancy_eV": {"r²SCAN": 0.17, "PBEsol": 0.22, "RPBE": 0.13}, "activation_over_the_host's_own_atom_eV": {"PBEsol": -1.02}, "barrier_of_the_host's_own_atom_eV": {"r²SCAN": 2.77, "PBEsol": 2.74, "RPBE": 2.59}, "vacancy's_formation_energy_with_no_guest_eV": {"r²SCAN": 1.08, "PBEsol": 1.14, "RPBE": 1.03}, "log10_of_the_hop's_rate_per_s": {"100 °C": {"r²SCAN": -12.7, "PBEsol": -13.2, "RPBE": -9.6, "spread": 3.6}, "400 °C": {"r²SCAN": -1.0, "PBEsol": -1.3, "RPBE": 0.7, "spread": 2.0}}, "in_r²SCAN": {"with_no_vacancy": {"distance_from_the_site_Å": 0.1, "neighbours": {"Si": {"count": 1, "shortest_Å": 2.59, "mean_Å": 2.59}, "Ta": {"count": 6, "shortest_Å": 2.65, "mean_Å": 2.89}, "W": {"count": 4, "shortest_Å": 2.67, "mean_Å": 2.82}}, "charge_e": -0.24, "volume_Å³": 13.5, "moment_μB": 0.0}, "at_the_start": {"neighbours": {"Si": {"count": 1, "shortest_Å": 2.43, "mean_Å": 2.43}, "Ta": {"count": 6, "shortest_Å": 2.69, "mean_Å": 2.86}, "W": {"count": 3, "shortest_Å": 2.62, "mean_Å": 2.73}}, "charge_e": -0.42, "volume_Å³": 13.9, "moment_μB": 0.0, "atoms_near": "Si -0.64 -2.33 -0.20; W 1.86 0.70 1.71; Ta -1.63 0.15 -2.13; W -1.87 1.96 0.24; Ta -2.46 -0.86 1.06; W -0.63 0.97 2.61; Ta 2.02 -1.99 0.35; Si 2.73 0.47 -0.70; Ta 0.55 2.51 -1.32; Ta 1.25 -0.16 -2.64; Ta 0.02 -1.84 2.37; Si 0.44 2.95 1.21"}, "at_the_top": {"neighbours": {"Si": {"count": 1, "shortest_Å": 2.27, "mean_Å": 2.27}, "Ta": {"count": 6, "shortest_Å": 2.55, "mean_Å": 2.95}}, "charge_e": -0.31, "volume_Å³": 16.0, "moment_μB": 0.0, "atoms_near": "Si -0.87 -1.60 1.35; Ta -1.72 1.47 -1.17; Ta 1.31 1.20 -1.85; Ta 2.00 -1.00 1.47; Si 2.62 1.49 0.32; Ta -2.49 0.27 2.10; Ta 0.26 -3.22 -0.59; W 2.11 -1.57 -2.04; Ta -2.96 -1.51 -0.31; W 1.65 1.69 2.68"}, "moving_most_across_the_top": "the guest", "at_the_end": {"neighbours": {"Si": {"count": 2, "shortest_Å": 2.44, "mean_Å": 2.45}, "Ta": {"count": 6, "shortest_Å": 2.67, "mean_Å": 2.86}, "W": {"count": 2, "shortest_Å": 2.65, "mean_Å": 2.89}}, "charge_e": -0.45, "volume_Å³": 14.5, "moment_μB": 0.0}, "jump_Å": 3.08, "neighbours_left_behind": 6, "other_atoms_that_moved_over_1_Å": [], "band": [[0.0, 0.0], [0.2, 0.16], [0.6, 0.76], [1.0, 1.58], [1.5, 2.0], [2.0, 1.62], [2.5, 1.04], [2.8, 0.74], [3.0, 0.64], [3.1, 0.55]], "moved_with_spin": false, "rise_in_the_cell's_pressure_from_start_to_top_GPa": 0.98, "estimated_change_at_a_relaxed_volume_eV": {"barrier": 0.07}}}, {"hop": 4, "cell": 3, "between_sites_of": "Ta", "no_barrier": "From both sites the guest relaxed to within 1 Å of one place, so it makes no hop between them.", "no_binding": "The guest's places with and without the vacancy are 1.8 Å apart, so the difference between two sites would count as binding.", "doubts": ["At the start, the guest lies over 1 Å from its place in the hop of the host's own atom."], "substitution_energy_eV": {"r²SCAN": 1.49, "PBEsol": 1.37, "RPBE": 1.35}, "barrier_of_the_host's_own_atom_eV": {"r²SCAN": 1.41, "PBEsol": 1.34, "RPBE": 1.25}, "vacancy's_formation_energy_with_no_guest_eV": {"r²SCAN": 2.66, "PBEsol": 2.61, "RPBE": 2.42}, "in_r²SCAN": {"with_no_vacancy": {"distance_from_the_site_Å": 0.2, "neighbours": {"Si": {"count": 3, "shortest_Å": 2.53, "mean_Å": 2.6}, "Ta": {"count": 5, "shortest_Å": 2.71, "mean_Å": 3.05}, "W": {"count": 4, "shortest_Å": 2.77, "mean_Å": 2.89}}, "charge_e": 0.11, "volume_Å³": 12.2, "moment_μB": 0.0}, "at_the_start": {"neighbours": {"Si": {"count": 2, "shortest_Å": 2.45, "mean_Å": 2.5}, "Ta": {"count": 1, "shortest_Å": 2.77, "mean_Å": 2.77}, "W": {"count": 5, "shortest_Å": 2.61, "mean_Å": 2.88}}, "charge_e": 0.09, "volume_Å³": 14.2, "moment_μB": 0.0, "atoms_near": "Si 0.13 0.59 2.38; Si -0.81 -2.41 0.10; W -0.84 -1.09 -2.22; Ta -0.42 1.95 -1.91; W 2.29 1.56 -0.34; W -0.02 2.69 0.87; W 1.68 -0.08 -2.36; W 1.57 -2.55 -1.31; Si -1.99 1.72 2.09; W -0.76 -1.94 2.67; Ta -3.00 0.58 -1.61; Si 3.14 -0.07 1.62"}}}], "run_times": ["r²SCAN relaxations and elastic bands in our DFT code, for a hop into a vacancy, 6 runs (99 atoms): 19 to 38 s each on one H100.", "searches for lower electronic states, and single points in r²SCAN, PBEsol and RPBE, in our DFT code, 6 runs (99 to 100 atoms): 38 to 137 s each on one H200.", "a search for paths on the learned potential PET-MAD-S 1.6, 4 runs (99 atoms): 56 to 613 s each on 4 vCPUs (AMD EPYC).", "searches for lower electronic states, and single points in r²SCAN, PBEsol and RPBE, in our DFT code, 9 runs (99 to 100 atoms): 42 to 125 s each on one H100.", "r²SCAN relaxations in our DFT code, of a guest on the host's site, 4 runs (100 atoms): 190 to 236 s each on 8 vCPUs (AMD EPYC 9755).", "r²SCAN relaxations and elastic bands in our DFT code, for a hop into a vacancy, 2 runs (99 atoms): 36 to 38 s each on one H200.", "r²SCAN relaxation of an element's crystal in our DFT code, 3 runs (1 to 2 atoms): 9 to 11 s each on 8 vCPUs (AMD EPYC).", "PBEsol relaxation of an element's crystal in our DFT code, 3 runs (1 to 2 atoms): 6 to 8 s each on 8 vCPUs (AMD EPYC).", "RPBE relaxation of an element's crystal in our DFT code, 3 runs (1 to 2 atoms): 7 to 9 s each on 8 vCPUs (AMD EPYC)."]}